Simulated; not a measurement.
{"formula": "Ag2MgSnSe4", "space_group": "I-4", "property": "point defect", "of": {"defect": "Sn vacancy"}, "method": {"name": "HSE06 supercell at one k-point, with the atoms held where r²SCAN+rVV10 left them after a search in PBEsol, and corrected for its size", "program": "VASP 6.6.1, with our DFT code for the band gap and the permittivities, and pydefect 0.10.1 for the correction"}, "notes": ["The remaining notes are on the crystal's structure and ground state.", "r²SCAN+rVV10 puts Cu's and Ag's filled d levels too high, so such a compound's gap is typically 0.6 to 1.1 eV too narrow, and can close."], "caution": "Some of these results are doubtful; see the notes after them.", "structure": {"cell": {"a": 6.075, "c": 11.688}, "sites": [["Ag", "2a", 0, 0, 0], ["Ag", "2c", 0, 0.5, 0.25], ["Mg", "2b", 0, 0, 0.5], ["Sn", "2d", 0, 0.5, 0.75], ["Se", "8g", 0.2378, 0.2527, 0.6245]], "relaxed_in": "r²SCAN+rVV10", "starting_structure": "a calculated one from the Alexandria database"}, "values": {"host_band_gap_eV": 1.3, "stable_charges": null, "transition_levels": [{"charges": "+2/+1", "above_valence_band_eV": 0.47, "below_conduction_band_eV": 0.84}, {"charges": "+1/-1", "above_valence_band_eV": null, "below_conduction_band_eV": null}]}, "ground_state": {"method": "r²SCAN+rVV10", "program": "our DFT code", "energy_above_hull_meV_per_atom": 19, "magnetic_order": "none"}, "notes_on_the_results": {"notes": ["Charges from +4 to −4 were calculated, in a supercell of 48 atoms whose images lie 11.2 Å apart. There, at one mean-value k-point, away from Γ, VASP relaxed 56 defect structures with PBEsol, and then, with r²SCAN+rVV10, the best at each charge that the defect held. A relaxation stops, often at its first step in the second functional, once it is predicted to gain under 4 meV more in the first or 8 meV in the second, and that gain is counted. One that runs out of steps may have up to 50 meV left. The size correction (after Kumagai and Oba) uses a static permittivity taken as 9.8. In our DFT code's perturbation theory with r²SCAN a polar vibration is too near zero in frequency to fix the permittivity, and that vibration is taken as real and very soft.", "VASP then ran HSE06 on six of the defect's structures and on the perfect cell, with the atoms held. Those are the states that were stable in r²SCAN or might become so, and the hybrid hasn't tested any other charge. The valence-band top is the perfect cell's highest level, moved by r²SCAN's step from its k-point to the true top, and the gap of 1.3 eV is HSE06's by our DFT code. These values leave out spin–orbit coupling, which narrows the ground state's gap by 0.03 eV.", "As the Fermi level rises through the gap, the defect's charge seems to go from +2 to +1, then −1. (+2/+1) lies 0.47 eV above the valence-band top and 0.84 eV below the conduction-band bottom. (+1/−1) isn't settled: at a charge of 0, a further electron may well be held like the one before it, but this method can't show by how much. Whatever that state's energy, the charges +1 and −1 cross 1.06 eV above the valence-band top and 0.24 eV below the conduction-band bottom, so the donor level is at least that deep. The charge of −1 may not be stable at all, since the state at a charge of 0 may lie lower.", "Counting from the valence-band top, the study from r²SCAN+rVV10's energies, in the same gap, has (+2/+1) at 0.36 eV; (+1/−1) at 0.84 eV.", "At a charge of −1, with one unpaired electron and 52% of the atoms' spin on two Se, its 4 nearest Se (at first 2.55 Å away) move about 0.5 Å inwards, and two Se have formed a bond of 2.40 Å. At a charge of +1, with one unpaired electron and 83% of the atoms' spin on four Se, one Se atom nearby moves 2.7 Å, into the empty site, and then has 3 Se at 2.48 to 2.55 Å. At a charge of +2, one Se atom nearby moves 2.5 Å, into the empty site, and then has 3 Se at 2.40 to 2.43 Å.", "At a charge of +3, +2, 0, −1 and −2 at least one starting structure didn't settle, or rearranged the whole cell, and is left out. At a charge of −2 or above, the vacancy's holes can bond the anions around it in many ways. So further starting structures brought those anions together, or moved one towards the empty site. The most promising new structures, if any, were also relaxed in r²SCAN+rVV10, and count where it finds them clearly lower. A still lower one isn't ruled out.", "These further numbers aren't settled. By HSE06's own states, at +2, +1, 0, −1, −2 and −3, (+1/0) lies 0.17 eV inside the conduction band.", "At a charge of +1 and +2 it has in effect become Se on Sn's site beside a vacancy of Se. No barrier to that change was calculated, so a plain vacancy may persist, with other levels. Only the nearest neighbours are listed, so longer bonds may be left out."], "on_the_method": {"known_error": "This sort of defect wasn't checked systematically, but donors' levels deeper than 0.1 eV were 0.3 eV from measured ones on average, and anion vacancies' 0.5 eV."}}, "run_times": {"this_property": ["Our DFT code, r²SCAN single point, 2 runs (8 atoms): 9 s (4×4×4 k-mesh) and 19 s (200 k-points) on 4 vCPUs (AMD EPYC).", "Our DFT code, r²SCAN single point with band energies, 2 runs (8 atoms, 5×5×5 k-mesh): 14 s (bands at 3 k-points) and 29 s (bands at 97 k-points) on 4 vCPUs (AMD EPYC).", "Our DFT code, HSE06 single point (8 atoms, 75 k-points): 37 s on 16 vCPUs (Intel Xeon).", "Our DFT code, r²SCAN single point with band energies (8 atoms, 5×5×5 k-mesh, bands at 4 k-points): 18 s on 4 vCPUs (Intel Xeon).", "Our DFT code, r²SCAN DFPT Γ-point phonons, permittivity and Born charges with their ground state (8 atoms, 200 k-points, further k-points of its own for the field's response): 1.7 min on 16 vCPUs (Intel Xeon).", "pydefect, finite-size charge corrections, 65 runs: 2 to 3 s each on 4 vCPUs, summing to 2.7 min.", "Its runs, timed or not, include those on the perfect crystal, and the semilocal search for the defect's structures."]}}